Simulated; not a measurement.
{"formula": "Na3Sn2ClF6", "space_group": "R-3c", "property": "effective masses", "method": {"name": "r²SCAN without spin–orbit coupling or phonons, as the bare bands' conductivity masses, averaged over each edge's carriers at 300 K", "program": "The DFT code and BoltzTraP2 26.3.1", "known_error": "In our tests against HSE06 with spin–orbit coupling, r²SCAN's mean masses were 8% off for the electrons of 12 semiconductors and 13% off for the holes of nine, which were mostly too light."}, "notes": ["A carrier's mass is the harmonic mean over directions.", "The distance to the next band is the least at one k-point, among the states within 0.1 eV of the edge.", "Spin–orbit coupling on its heavy atoms can change the masses markedly.", "Values are capped at 50 mₑ. A heavier mass is only rough, and the interpolation's noise can make it far too light.", "Coordinates of k are in the reciprocal axes of the conventional cell.", "The remaining notes are on the crystal's structure and ground state.", "The gap of a halide in r²SCAN is typically 25 to 35% too narrow, by our tests."], "values": {"electron_mass_mₑ": 0.68, "electron_masses_by_direction_mₑ": {"in the ab plane": 0.45, "along c": "over 50"}, "electron_density_of_states_mass_mₑ": 3.0, "effective_density_of_conduction_states_at_300_K_per_cm3": 1.3e+20, "conduction_bottom_at": "near k = (0.32, 0.33, 1.12)", "distance_to_the_next_conduction_band_eV": 0.0, "hole_mass_mₑ": 1.2, "hole_masses_by_direction_mₑ": {"in the ab plane": 0.82, "along c": "over 50"}, "hole_density_of_states_mass_mₑ": 5.1, "effective_density_of_valence_states_at_300_K_per_cm3": 2.9e+20, "valence_top_at": "zone-boundary point k = (0, 0.5, 1)", "distance_to_the_next_valence_band_eV": 0.0}, "structure": {"cell": {"a": 5.722, "c": 42.993}, "sites": [["Na", "6b", 0, 0, 0], ["Na", "12c", 0, 0, 0.1844], ["Sn", "12c", 0, 0, 0.1081], ["Cl", "6a", 0, 0, 0.25], ["F", "36f", 0.0434, 0.418, 0.3069]], "relaxed_in": "r²SCAN", "starting_structure": "a calculated one from the Materials Cloud three-dimensional crystals database, as copied in the data set Massive Atomic Diversity"}, "ground_state": {"method": "r²SCAN", "program": "dft", "energy_above_hull_meV_per_atom": 0, "magnetic_order": "none"}, "notes_on_the_results": {"notes": ["Electrons, whose edge lies at a point near k = (0.32, 0.33, 1.12): 0.45 mₑ in the ab plane and 140 along c, with a harmonic mean of 0.68. Their density-of-states mass, with all bands and valleys, is 3.05 mₑ. Two bands meet at the edge.", "Holes, whose edge lies at the zone-boundary point k = (0, 0.5, 1): 0.82 mₑ in the ab plane and 69 along c, with a harmonic mean of 1.22. Their density-of-states mass, with all bands and valleys, is 5.11 mₑ. At the edge's own wavevector, the next band lies 0.02 eV lower. Among the states within 0.1 eV of the edge, that vertical distance falls to zero."]}, "run_times": {"this_property": ["r²SCAN single point with band energies, 5 runs (24 atoms, 32 k-points): from 7 s (bands at 20 k-points) to 36 s (bands at 320 k-points) on 16 vCPUs (AMD EPYC), summing to 2.0 min.", "r²SCAN single point with band energies (24 atoms, 32 k-points, bands at 1 k-point): 12 s on 4 vCPUs (AMD EPYC).", "BoltzTraP2, band interpolation and Boltzmann transport (24 atoms, 8 bands, 363 irreducible k-points): 4 s on 4 vCPUs (AMD EPYC).", "Together these used 33 vCPU-minutes."]}}